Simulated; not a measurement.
{"formula": "BaP3", "space_group": "C2/m", "property": "electric field gradients and quadrupole couplings", "method": {"name": "r²SCAN", "program": "dft", "known_error": "In our tests on 74 crystals, 83 quadrupole couplings of various elements lay typically 10% from the measured ones, and within 25% four times in five, though small ones can be far off."}, "notes": ["The gradients are for atoms at rest. Vzz is the tensor's principal value of largest size. A coupling is the size of eQVzz/h, for the isotope's tabulated quadrupole moment Q (Stone, IAEA, INDC(NDS)-0833, 2021). A site's number counts its element's sites in the structure's order.", "The remaining notes are on the crystal's structure and ground state.", "A crystal with this formula and space group has been made, but this one began from another, predicted structure, and needn't have the same arrangement of atoms."], "caution": "The crystal's structure or ground state is in some doubt; see the notes after the results.", "values": {"sites": {"Ba": {"Vzz_1e21_V_per_m2": -6.3, "asymmetry": 0.17, "Vzz_axis": "at 46° to its shortest bond (to P)", "isotope": "137Ba", "quadrupole_coupling_size_MHz": 35.9, "highest_NQR_line_MHz": 18.1}, "P1": {"Vzz_1e21_V_per_m2": -9.23, "asymmetry": 0.04}, "P2": {"Vzz_1e21_V_per_m2": -11.6, "asymmetry": 0.77}}}, "structure": {"cell": {"a": 9.752, "b": 7.433, "c": 5.946, "beta": 113.72}, "sites": [["Ba", "4i", 0.1615, 0, 0.3522], ["P", "4i", 0.4787, 0, 0.1759], ["P", "8j", 0.1412, 0.2482, 0.8345]], "relaxed_in": "r²SCAN", "starting_structure": "a calculated one from the Alexandria database"}, "ground_state": {"method": "r²SCAN", "program": "dft", "energy_above_hull_meV_per_atom": 34, "magnetic_order": "none"}, "notes_on_the_results": {"notes": ["The remaining notes are on the crystal's structure and ground state.", "The crystal lies 34 meV per atom above another structure of this formula, one from the Materials Project in space group C2/m too but with its atoms arranged differently.", "In r²SCAN, a gap as narrow as this crystal's is often half the real one, or less."]}, "run_times": {"this_property": ["r²SCAN single point with electric field gradients (8 atoms, 192 k-points): 11 s on 4 vCPUs (AMD EPYC)."]}}